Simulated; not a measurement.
{"material": "amorphous Si₃N₄", "defect": "Ga in place of Si", "method": "These results are calculated by density functional theory, in the hybrid HSE06 unless a key names another functional. The film is modelled by 6 periodic cells, with no surface, which were chosen from 32 for a low energy, a wide gap and few dangling bonds. First learned NEP potentials quenched them from the melt at about 20 K/ps and a chosen density, with springs against gas molecules, and the learned PET-MAD-S 1.6 annealed those. r²SCAN then aged each by keeping whichever of over 100 local disturbances lowered it, and r²SCAN+rVV10 relaxed it to zero stress. Plain r²SCAN then relaxed its atoms once more. Each site is a random Si atom of a cell. The film only relaxes about the defect, and isn't melted or annealed with it, so an impurity that was there during growth may be bonded otherwise. Our plane-wave PAW DFT code relaxed each charge at fixed volume and spin, first in r²SCAN (500 eV) from distorted starts and from the neighbouring charges' structures, and then in HSE06 (450 eV) from the best of those, at Γ. Spin–orbit coupling and zero-point motion are left out. Charged cells have Kumagai and Oba's correction, and vertical levels that of Gake et al., both in our own code, with the film's dielectric constants from perturbation theory in r²SCAN, at Γ in one to three of its cells.", "known_error": "In our tests, mostly on vacancies, H and main-group guests in oxides and nitrides, a site's thermodynamic level in HSE06 moved by 0.05 eV in VASP at the same structures (root mean square), by 0.2 in a cell four times as large, and by 0.2 with 60% more starts, which moved a mean of six sites by 0.1. Most hardly moved, and a few by 1 eV or more. Those starts moved HSE06's vertical levels by 0.4 eV, and formation energies in both HSE06 and r²SCAN by 0.2, apart from two sites in Si₃N₄. Where we compared them, HSE06's gaps of such cells lay from about 1.5 eV under measured ones (SiO₂ and AlN) to about 1 over (Nb₂O₅), so whether a level near an edge is in a real film's gap isn't settled.", "check_against_measurements": "We found no measured level of an identified defect in an amorphous nitride. In HSE06, eleven vertical levels in amorphous oxides were 0.9 eV from measured absorption, photoemission and detrapping energies (root mean square), which misses our bar of 0.6, though an absorption also has the attraction that these leave out. The error in a change was 1.2 eV, against 2.1 for predicting none. HSE06's thermodynamic levels in two silicate glasses failed against redox potentials in melts: under 80% of pairs were in order, and changes were worse than predicting none. A melt compensates each charge and these cells don't, and the errors follow the defect's charge, by about 1 eV for each unit.", "warnings": [], "definitions": "A level is the Fermi level at which two relaxed charges are equal in energy, whatever barrier lies between them. A vertical level keeps the atoms of its first charge, and has no attraction between electron and hole. Each method's edges are its own highest filled and lowest empty levels of the same cell with nothing added. They can be tail states, and they and the film's own traps can lie on the miscoordinated atoms that a fast quench leaves. U is the level at which a charge gains an electron less that at which it loses one. It is given only at sites where every carrier is on or beside the defect, and the spin on the Ga changes in both steps with no bond between anions made or broken, so its mean needn't be the difference of the mean levels. A carrier counts as spread if under about half of it lies in a sphere of 15 atoms' volume. So small a cell can't hold a shallow, hydrogen-like state. A state with no unpaired electron is spin-restricted. Each method has its own state of each charge, which is the lowest that it found, except that one with a spread carrier has to be 0.7 eV lower to count, and one with a carrier trapped elsewhere 0.5 eV. Charges that weren't tried can be lower, as the film itself can trap further carriers. A bond is any contact within 0.45 Å of the covalent radii's sum that no third atom bridges at over 80°. Formation energies have the Fermi level at the method's own valence edge, and exchange atoms with α-Ga and Si. They leave out what the glass itself gained, where undoing the defect shows a gain. If the Ga held all the change, its formal valence would be the charge plus 4.", "charges_tried": ["0", "−1", "−2", "−3"], "sites": 6, "levels": [{"charges": "0/−1", "above_valence_edge_in_hse06_ev": {"mean": 0.71, "standard_deviation": 0.2, "sites": 6}, "below_conduction_edge_in_hse06_ev": {"mean": 3.5, "standard_deviation": 0.23, "sites": 6}, "above_valence_edge_by_site_in_hse06_ev": [0.49, 1.01, 0.72, 0.87, 0.59, 0.56], "above_valence_edge_where_all_carriers_are_on_or_beside_the_defect_in_hse06_ev": {"mean": 0.75, "standard_deviation": 0.36, "sites": 2}, "above_valence_edge_in_r2scan_ev": {"mean": 0.22, "standard_deviation": 0.14, "sites": 6}, "notes_on_hse06": ["At 4 of the 6 sites a carrier lies mainly on the film's atoms beyond the defect's first neighbours at charge 0, in a trap that the film has anyway or that the defect made.", "At 2 of the 6 sites the spin changes on the atoms beside the Ga, and hardly on the Ga itself."]}, {"charges": "−1/−2", "above_valence_edge_in_hse06_ev": {"mean": 3.29, "standard_deviation": 0.35, "sites": 6}, "below_conduction_edge_in_hse06_ev": {"mean": 0.92, "standard_deviation": 0.3, "sites": 6}, "above_valence_edge_by_site_in_hse06_ev": [3.4, 3.66, 3.65, 2.89, 2.89, 3.26], "above_valence_edge_in_r2scan_ev": {"mean": 2.58, "standard_deviation": 0.34, "sites": 6}, "notes_on_hse06": ["At all 6 sites a carrier lies mainly on the film's atoms beyond the defect's first neighbours at charge −2, in a trap that the film has anyway or that the defect made."]}, {"charges": "−2/−3", "above_valence_edge_in_hse06_ev": {"mean": 3.68, "standard_deviation": 0.55, "sites": 6}, "below_conduction_edge_in_hse06_ev": {"mean": 0.53, "standard_deviation": 0.59, "sites": 6}, "above_valence_edge_by_site_in_hse06_ev": [3.3, 3.94, 4.2, 2.82, 4.2, 3.6], "above_valence_edge_in_r2scan_ev": {"mean": 3.1, "standard_deviation": 0.56, "sites": 6}, "notes_on_hse06": ["At all 6 sites a carrier lies mainly on the film's atoms beyond the defect's first neighbours at charge −2 and −3, in a trap that the film has anyway or that the defect made.", "At 2 of the 6 sites it lies above the conduction edge, so charge −3 is at best metastable."]}, {"charges": "−1/−3", "above_valence_edge_in_hse06_ev": {"mean": 3.48, "standard_deviation": 0.38, "sites": 6}, "below_conduction_edge_in_hse06_ev": {"mean": 0.72, "standard_deviation": 0.39, "sites": 6}, "above_valence_edge_by_site_in_hse06_ev": [3.35, 3.8, 3.92, 2.85, 3.55, 3.43], "above_valence_edge_in_r2scan_ev": {"mean": 2.84, "standard_deviation": 0.38, "sites": 6}, "notes_on_hse06": ["At all 6 sites a carrier lies mainly on the film's atoms beyond the defect's first neighbours at charge −3, in a trap that the film has anyway or that the defect made."]}], "vertical_levels": [{"from_charge": "0", "to_charge": "−1", "above_valence_edge_in_hse06_ev": {"mean": 1.83, "standard_deviation": 0.43, "sites": 2}, "below_conduction_edge_in_hse06_ev": {"mean": 2.62, "standard_deviation": 0.4, "sites": 2}, "above_valence_edge_by_site_in_hse06_ev": [1.53, 2.14, null, null, null, null], "notes_on_hse06": ["At 4 of the 6 sites there is no value, as a carrier lay away from the defect, the orbital nearest the gap wasn't the defect's, the changed state wasn't found on it, or a calculation failed. The mean leaves such sites out."]}], "states_in_hse06": [{"charge": "0", "sites_by_where_its_carriers_lie": {"some trapped elsewhere in the film": 4, "on or beside the defect": 2}, "sites_where_it_is_the_lowest_of_the_charges_tried_somewhere_in_the_gap": 6, "sites_by_unpaired_electrons": {"1": 6}, "sites_by_element_with_most_spin": {"N": 6}, "the_guests_spin_and_bonds_are_of": "the 2 of these sites with no carrier elsewhere", "spin_on_the_added_Ga_where_the_state_has_unpaired_electrons": {"mean": 0.0, "standard_deviation": 0.0, "sites": 2}, "bonds_of_the_added_Ga": {"N": {"mean_number": 4.0, "mean_length_angstrom": 1.92}}, "formation_energy_in_r2scan_ev": {"mean": 2.79, "standard_deviation": 0.68, "sites": 6}}, {"charge": "−1", "sites_where_it_is_the_lowest_of_the_charges_tried_somewhere_in_the_gap": 6, "sites_by_unpaired_electrons": {"0": 6}, "bonds_of_the_added_Ga": {"N": {"mean_number": 4.0, "mean_length_angstrom": 1.92}}, "formation_energy_in_r2scan_ev": {"mean": 3.01, "standard_deviation": 0.7, "sites": 6}}, {"charge": "−2", "sites_by_where_its_carriers_lie": {"some trapped elsewhere in the film": 6}, "sites_where_it_is_the_lowest_of_the_charges_tried_somewhere_in_the_gap": 4, "sites_by_unpaired_electrons": {"1": 6}, "sites_by_element_with_most_spin": {"Si": 6}, "spin_on_the_added_Ga_where_the_state_has_unpaired_electrons": {"mean": 0.0, "standard_deviation": 0.0, "sites": 6}, "bonds_of_the_added_Ga": {"N": {"mean_number": 4.0, "mean_length_angstrom": 1.92}}, "formation_energy_in_r2scan_ev": {"mean": 5.59, "standard_deviation": 0.75, "sites": 6}}, {"charge": "−3", "sites_by_where_its_carriers_lie": {"some trapped elsewhere in the film": 6}, "sites_where_it_is_the_lowest_of_the_charges_tried_somewhere_in_the_gap": 4, "sites_by_unpaired_electrons": {"0": 6}, "bonds_of_the_added_Ga": {"N": {"mean_number": 4.0, "mean_length_angstrom": 1.92}}, "formation_energy_in_r2scan_ev": {"mean": 8.7, "standard_deviation": 0.86, "sites": 6}}], "film": {"cells": 6, "atoms_in_a_cell": {"N": 64, "Si": 48}, "atoms_of_all_its_cells_by_number_of_bonds_in_r2scan": {"N": {"2": 9, "3": 355, "4": 20}, "Si": {"4": 277, "5": 11}}, "density_in_r2scan_rvv10_g_per_cm3": 3.07, "static_dielectric_constant_in_r2scan": 8.51, "electronic_dielectric_constant_in_r2scan": 4.21, "gap_in_hse06_ev": 4.21, "gap_in_r2scan_ev": 3.29, "cells_found_to_trap_one_hole_stably_with_nothing_added_in_hse06": "6 of 6", "level_of_that_hole_above_valence_edge_in_hse06_ev": {"mean": 0.37, "standard_deviation": 0.08, "sites": 6}, "cells_found_to_trap_one_electron_stably_with_nothing_added_in_hse06": "6 of 6", "level_of_that_electron_above_valence_edge_in_hse06_ev": {"mean": 3.05, "standard_deviation": 0.23, "sites": 6}}, "run_times": ["a batch of r²SCAN relaxations in our DFT code, 89 runs (112 atoms): 10 to 494 s each on 16 vCPUs (AMD EPYC, Intel Xeon).", "a batch of HSE06 relaxations in our DFT code, 37 runs (112 atoms): 22 to 537 s each on 16 vCPUs (AMD EPYC).", "a batch of HSE06 single points in our DFT code, 2 runs (112 atoms): 21 to 25 s each on 16 vCPUs (AMD EPYC)."]}